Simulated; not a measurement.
{"formula": "Na5Au3", "space_group": "I4/mcm", "property": "relaxed structure and formation energy", "method": {"name": "r²SCAN", "program": "our DFT code", "known_error": "On alloys and other crystals with few anions or none in our tests, it missed measured formation enthalpies by 0.05 eV per atom and volumes by 1.5% on average."}, "notes": ["A learned potential took the relaxation's first steps, and DFT finished it. No distortion of lower symmetry was looked for, except any that an order of spins or orbitals brings, so the crystal may be unstable against one.", "The values with spin–orbit coupling rest on a further run, with no atom moved. All the others leave it out. In our tests on six compounds, our DFT code and VASP differed by 0.01 eV per atom on average in the coupling's effect on the formation energy.", "The hull is built from a list of measured and predicted phases of these elements, in the same method. Most of those were relaxed by a learned potential and then loosely by DFT, which in a few left the potential's cell as it was.", "In our tests the cohesive energies of 22 transition metals missed by 0.4 eV per atom on average, and a compound carries its elements' errors in proportion.", "The states at the Fermi level are averaged over about 0.1 eV.", "A label such as Na1 counts that element's sites, in the structure's order.", "The formation energy is relative to bcc Na and fcc Au.", "Our list of phases has no other structure of this formula, so none was compared."], "structure": {"cell": {"a": 11.632, "c": 5.452}, "sites": [["Na", "4b", 0, 0.5, 0.25], ["Na", "16k", 0.0824, 0.2181, 0], ["Au", "4a", 0, 0, 0.25], ["Au", "8h", 0.1615, 0.6615, 0]], "relaxed_in": "r²SCAN", "before_relaxation": {"source": "a calculated one from the Alexandria database", "space_group": "I4/mcm", "cell": {"a": 11.752, "c": 5.564}, "sites": [["Na", "4b", 0, 0.5, 0.25], ["Na", "16k", 0.0821, 0.2174, 0], ["Au", "4a", 0, 0, 0.25], ["Au", "8h", 0.1614, 0.6614, 0]]}}, "values": {"formation_energy_eV_per_atom": -0.284, "energy_above_hull_meV_per_atom": 27, "cohesive_energy_eV_per_atom": 2.24, "band_gap_eV": 0.0, "states_at_fermi_level_per_eV_per_atom": 0.29, "unenhanced_sommerfeld_coefficient_mJ_per_K2_per_mol_of_atoms": 0.69, "density_g_per_cm3": 6.36, "volume_Å3_per_atom": 23.05, "magnetic_order": "none", "formation_energy_with_spin_orbit_eV_per_atom": -0.265, "band_gap_with_spin_orbit_eV": 0.0, "states_at_fermi_level_with_spin_orbit_per_eV_per_atom": 0.3, "dimensions_of_bonding": 3, "is_polar": false, "nearest_neighbours_Å": {"Au–Au": 2.73, "Na–Na": 2.73, "Na–Au": 2.99}, "neighbours": {"Na1": "10 Na (2 at 2.73 and 8 at 3.68 Å) and 4 Au at 2.99 Å", "Na2": "6 Au at 3.04 to 3.20 Å and 7 Na at 3.28 to 3.68 Å", "Au1": "2 Au at 2.73 Å (180° apart) and 8 Na at 3.04 Å", "Au2": "10 Na at 2.99 to 3.20 Å"}, "lowest_mixture_of_other_formulas": [{"formula": "Na3Au2", "space_group": "C2/c", "share_of_atoms": 0.625, "formation_energy_eV_per_atom": -0.326, "structure_is_by_analogy": true}, {"formula": "Na2Au", "space_group": "I4/mcm", "share_of_atoms": 0.375, "formation_energy_eV_per_atom": -0.284, "structure_is_from": "the Materials Project"}], "energy_above_that_mixture_meV_per_atom": 27}, "notes_on_the_results": {"notes": ["The relaxed crystal is itself among the listed phases, one from Alexandria.", "No lower state came from starting with parallel spins.", "Its electrons could fill whole bands, but these overlap the next by at least 1.55 eV."]}, "run_times": {"relaxation_and_ground_state": ["The learned potential PET-MAD, first guess at the structure, which DFT may not use (16 atoms): 15 s on 4 vCPUs (AMD EPYC).", "Our DFT code, r²SCAN single point, 4 runs (16 atoms): from 22 s (81 k-points, light settings) to 45 s (81 k-points, spin-polarised, light settings) on 4 vCPUs, summing to 2.4 min.", "Our DFT code, r²SCAN single point (16 atoms, 320 k-points): 17 s on 16 vCPUs (AMD EPYC).", "Our DFT code, r²SCAN relaxation (16 atoms, 160 k-points, 4 steps): 20 s on 16 vCPUs (AMD EPYC).", "Our DFT code, r²SCAN single point with band energies (16 atoms, 160 k-points, bands at 82 k-points): 25 s on 16 vCPUs (AMD EPYC).", "Our DFT code, r²SCAN single point with density of states (16 atoms, 81 k-points, 648-point k-mesh for the density of states): 15 s on 16 vCPUs (Intel Xeon).", "Our DFT code, r²SCAN+SOC single point with density of states (16 atoms, 81 k-points, 648-point k-mesh for the density of states): 6.3 min on 16 vCPUs (AMD EPYC).", "Together these used 2.2 vCPU-hours."]}}